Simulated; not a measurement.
{"formula": "Ba(AsF6)2", "space_group": "P1", "property": "point defect", "of": {"defect": "F vacancy", "site": ["F", "1a", 0.8889, 0.3548, 0.2093]}, "method": {"name": "HSE06 supercell at one k-point, with the atoms held where r²SCAN+rVV10 left them after a search in PBEsol, and corrected for its size", "program": "VASP 6.6.1, with our DFT code for the band gap and the permittivities, and pydefect 0.10.1 for the correction", "known_error": "Seven anion vacancies' levels were 0.5 eV from measured ones on average."}, "notes": ["The remaining notes are on the crystal's structure and ground state.", "The gap of a halide in r²SCAN+rVV10 is typically 25 to 35% too narrow, by our tests."], "caution": "Some of these results are doubtful; see the notes after them.", "values": {"host_band_gap_eV": 8.05, "stable_charges": [1, 0, -1], "transition_levels": [{"charges": "+1/0", "above_valence_band_eV": 4.48, "below_conduction_band_eV": 3.57}, {"charges": "0/-1", "above_valence_band_eV": 5.04, "below_conduction_band_eV": 3.02}]}, "structure": {"cell": {"a": 4.907, "b": 5.307, "c": 9.556, "alpha": 76.6, "beta": 74.54, "gamma": 62.52}, "sites": [["Ba", "1a", 0, 0, 0], ["As", "1a", 0.4859, 0.5433, 0.2646], ["As", "1a", 0.9002, 0.6747, 0.7371], ["F", "1a", 0.0508, 0.512, 0.9065], ["F", "1a", 0.1001, 0.8836, 0.7138], ["F", "1a", 0.0845, 0.7476, 0.2861], ["F", "1a", 0.2105, 0.407, 0.652], ["F", "1a", 0.4546, 0.4612, 0.0965], ["F", "1a", 0.4509, 0.2412, 0.3538], ["F", "1a", 0.5191, 0.8523, 0.1496], ["F", "1a", 0.5228, 0.6446, 0.4104], ["F", "1a", 0.5892, 0.9331, 0.8489], ["F", "1a", 0.6913, 0.4653, 0.7942], ["F", "1a", 0.7356, 0.8453, 0.5885], ["F", "1a", 0.8889, 0.3548, 0.2093]], "relaxed_in": "r²SCAN+rVV10", "starting_structure": "a guess, made by putting other elements into another crystal's structure, and relaxing or resizing it with learned potentials"}, "ground_state": {"method": "r²SCAN+rVV10", "program": "our DFT code", "energy_above_hull_meV_per_atom": 0, "magnetic_order": "none"}, "notes_on_the_results": {"notes": ["Charges from +1 to −1 were calculated, in a supercell of 60 atoms whose images lie 9.8 Å apart. There, at one mean-value k-point, away from Γ, VASP relaxed nine defect structures with PBEsol, and then, with r²SCAN+rVV10, the best at each charge that the defect held. A relaxation stops, often at its first step in the second functional, once it is predicted to gain under 4 meV more in the first or 8 meV in the second, and that gain is counted. One that runs out of steps may have up to 50 meV left. The size correction (after Kumagai and Oba) uses a static permittivity of 3.8 to 4.9 by axis. Of three sites it is on the one that is lowest at a charge of +1, by 0.01 and 0.06 eV in PBEsol. Its other charges were started only there, and on another site its levels may differ. Of the twelve sites that F has, only three were calculated.", "VASP then ran HSE06 on three of the defect's structures and on the perfect cell, with the atoms held. Those are the states that were stable in r²SCAN or might become so, and the hybrid hasn't tested any other charge. The valence-band top is the perfect cell's highest level, moved by r²SCAN's step from its k-point to the true top, and the gap of 8.1 eV is HSE06's by our DFT code.", "As the Fermi level rises through the gap, the defect's charge goes from +1 to 0, then −1. (+1/0) lies 4.48 eV above the valence-band top and 3.57 eV below the conduction-band bottom. (0/−1) lies 5.04 eV above the valence-band top and 3.02 eV below the conduction-band bottom.", "Counting from the valence-band top, the study from r²SCAN+rVV10's energies, in the same gap, has (+1/0) at 4.22 eV; (0/−1) at 5.03 eV.", "At a charge of +1, one F atom nearby moves 1.3 Å, to lie between two empty sites, and then has 1 As at 1.68 Å, while one other F atom moves 0.7 Å towards the site. At a charge of 0, with one unpaired electron and 56% of the atoms' spin on one As and one F, one F atom nearby moves 2.5 Å, into the empty site (so that the vacancy is then on that atom's site), and then has 1 As at 1.82 Å. At a charge of −1, one F atom nearby moves 2.7 Å, into the empty site (so that the vacancy is then on that atom's site), and then has 1 As at 1.97 Å and 1 Ba at 2.58 Å.", "At a charge of 0 and −1 the vacancy has moved from the site that is named to a neighbouring one, which may be of another kind. Only the nearest neighbours are listed, so longer bonds may be left out.", "HSE06 often makes so wide a gap too narrow, by a few tenths of an eV or, in the widest, by over 2 eV, so levels may lie further from one edge or both than is given, and one just inside the true gap may be missed."]}, "run_times": {"this_property": ["Our DFT code, r²SCAN single point (15 atoms, 60 k-points): 22 s on 4 vCPUs (AMD EPYC).", "Our DFT code, r²SCAN single point (15 atoms, 192 k-points): 12 s on 16 vCPUs (AMD EPYC).", "Our DFT code, r²SCAN single point with band energies, 2 runs (15 atoms, 60 k-points): 9 s (bands at 52 k-points) and 17 s (bands at 176 k-points) on 16 vCPUs (AMD EPYC).", "Our DFT code, HSE06 single point with band energies (15 atoms, 24 k-points, bands at 2 k-points): 84 s on 16 vCPUs (AMD EPYC).", "Our DFT code, r²SCAN single point with band energies (15 atoms, 96 k-points, bands at 4 k-points): 11 s on 16 vCPUs (AMD EPYC).", "Our DFT code, r²SCAN DFPT Γ-point phonons, permittivity and Born charges with their ground state (15 atoms, 60 k-points, further k-points of its own for the field's response): 45 s on 16 vCPUs (AMD EPYC).", "pydefect, finite-size charge corrections, 10 runs: 2 to 4 s each on 4 vCPUs, summing to 24 s.", "Its runs, timed or not, include those on the perfect crystal, and the semilocal search for the defect's structures."]}}